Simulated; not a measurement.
{"capacitor": "A film of wurtzite Ga₀.₆₇Sc₀.₃₃N (0001), 8 cation planes thick, at the polar bulk's lattice, between Ti-ended TiB₂(0001) electrodes", "model": "It's a periodic stack at 0 K, which starts as one domain with abrupt, coherent interfaces, though the search may move their outermost anions. One slab of the electrode joins the film's top to the next image's bottom, which shorts the capacitor. The cell's area is 28.4 Å², each plane has 3 of the film's cations, and the electrodes are strained onto it. The alloy is one ordered arrangement, with the same composition in every layer, and its rarer cations in zigzag chains of neighbours across the film, so its gap can differ from a random alloy's. Unless a change is named, the film starts stoichiometric, in whole bilayers. Polarisation is counted from the flat, layered form's, so it points to the metal-polar face.", "method": "Plane-wave PAW DFT in VASP 6.6.1 at 520 eV, with 5 irreducible k-points, Gaussian smearing of 0.15 eV and no spin. For each face the learned potential PET-MAD proposed structures, from a basin-hopping search of the registry and the outermost atoms' places, at one orientation of the electrode. Where it found several low ones, they were ranked by three DFT steps each, in a film of 6 cation planes whose middle was held as in the bulk. The whole stack's atoms and its third cell vector were then relaxed in r²SCAN+rVV10, with PET-MAD proposing the steps. Every other method is a single point on that structure. A barrier is the distance from the Fermi level to the film's band edge, extrapolated to its outermost cations along the straight line of the electrostatic potential at its middle's atoms, whose slope is the field. In a polar (001) fluorite that line is fitted with a tail from each face, which falls to 31% a plane, so its field is the one that the middle would have without the faces' distortions. r²SCAN+rVV10's edges are those of a crystal that repeats the film's middle, on a Γ-centred mesh and without spin–orbit coupling. Each other method's edges are those, moved by its difference from r²SCAN+rVV10 in the bulk. r²SCAN+rVV10, PBEsol, LDA and RPBE, whose gaps are too small, are each self-consistent in the whole stack. The values with HSE06's edges keep r²SCAN+rVV10's potential and Fermi level in the stack. The polarisation is the Berry phase of the crystal that repeats the middle, and the displacement field adds the electrons' response to the film's field, by PBEsol's optical permittivity. A layer's offset is null where it lacks a fifth or more of the bulk's anions. A contact is a pair within 1.2 times the sum of its covalent radii, and isn't a bond where anions lie between two metals.", "known_errors": "These ideal interfaces miss our marks against measured ones, which are rough, oxidised and full of defects. Our 52 barriers with HSE06's edges are a mean of 0.6 eV (28%) off, counting three that we couldn't calculate as wholly wrong, and their changes between electrodes 0.47 eV (94%), with 71% of signs right. In GaN the Fermi level always came out too near the valence band, by up to 1.2 eV. In our own tests, HSE06 in the whole stack differed from its edges alone by a mean of 0.15 eV, and by up to 0.7 (25%). An electrode twice as thick moved two stacks' barriers by up to 0.07 eV (3%), and Quantum ESPRESSO matched VASP's PBEsol barriers to a mean of 0.01 eV (under 1%). The barriers' changes on switching also miss our mark. Eight are a mean of 0.7 eV (130%) from measured ones, which is worse than guessing no change. SrRuO₃'s screening length on BaTiO₃ is 2.1 and 3.4 times two measured ones. An electrode twice as thick moved two stacks' changes by 0.05 eV (14 and 10%). Faces of nearly the same energy can have very different barriers, and the search can miss a lower one. Between HfO₂, Hf₀.₅Zr₀.₅O₂ and ZrO₂ on one electrode, beyond the usual shift between those films, 30% of the barriers differed by over 0.25 eV (14% of their mean), and the worst by 2.5 eV, which can reverse the change on switching. So such a difference may come from the face that was found, and not from the film or electrode.", "doubts": ["The electrode is strained by up to 5.3%.", "Some of these results are doubtful; see the notes after them."], "the_film's_bulk": {"lattice": "stress-free", "atoms_in_its_cell": 12, "that_cell's_r²SCAN+rVV10_edges_A": [5.725, 5.725, 5.174], "angles_deg": [90.0, 90.0, 120.0], "gaps_eV": {"r²SCAN+rVV10": 3.49, "PBEsol": 3.05, "LDA": 3.09, "RPBE": 3.19, "HSE06": 4.32}, "the_polar_phase's_r²SCAN+rVV10_polarisation_across_the_film_uC_per_cm2": 114.9, "its_PBEsol_optical_permittivity": 6.32}, "the_electrodes": {"crystal": "AlB₂-type TiB₂", "face": "Ti-ended TiB₂(0001)", "r²SCAN+rVV10_bulk_a_b_c_A": [3.023, 3.023, 3.215], "principal_strains_to_fit_the_film_percent": [-5.3, -5.3], "atomic_planes": 7, "atoms_in_its_first_plane": {"Ti": 4}}, "on_switching": {"about": "The downward state is the upward one inverted. Each polarity has its own lowest interfaces, so these include any change in their bonding or registry, which a real electrode may not follow. The effective screening length is ε₀ times the barrier's change over the displacement field's, and is negative where that bonding outweighs the imperfect screening.", "either_electrode": {"electron_barrier_with_the_polarisation_pointing_away_less_towards_it_eV": {"the_methods_agree_in_sign": "yes", "PBEsol_on_a_finer_k-mesh": -0.37, "r²SCAN+rVV10_with_spin": -0.4}}}, "polarised_upwards": {"outcome": "It stays polar, with 103% of the bulk's polarisation across its middle.", "between_the_outermost_cation_planes_A": 17.99, "barriers_at_the_bottom_and_top_eV": {"HSE06's edges on r²SCAN+rVV10's line-up": {"for_electrons": [1.21, 1.56], "for_holes": [3.06, 2.7]}, "r²SCAN+rVV10": {"for_electrons": [0.88, 1.23], "for_holes": [2.56, 2.2]}, "PBEsol": {"for_electrons": [0.66, 1.0], "for_holes": [2.33, 1.99]}, "LDA": {"for_electrons": [0.71, 1.06], "for_holes": [2.33, 1.99]}, "RPBE": {"for_electrons": [0.76, 1.1], "for_holes": [2.38, 2.03]}, "PBEsol_on_a_finer_k-mesh": {"for_electrons": [0.66, 1.04], "for_holes": [2.33, 1.96]}, "r²SCAN+rVV10_with_spin": {"for_electrons": [0.85, 1.25], "for_holes": [2.58, 2.19]}}, "r²SCAN+rVV10_in_the_middle": {"upward_polarisation_of_its_structure_at_no_field_uC_per_cm2": 118.1, "upward_displacement_field_uC_per_cm2": 119.2, "strain_across_the_film_percent": 0.5}, "r²SCAN+rVV10_cation_planes_from_the_bottom": {"height_A": [0.0, 2.58, 5.15, 7.73, 10.34, 12.97, 15.61, 17.99], "cations'_offset_above_their_layer's_anions_A": [1.11, 0.59, 0.58, 0.59, 0.61, 0.62, 0.63, -1.25], "that_offset_in_the_bulk_A": [0.58, 0.58, 0.58, 0.58, 0.58, 0.58, 0.58, 0.58], "states_at_the_Fermi_level_per_eV_and_cation": [0.19, 0.074, 0.0085, 0.0017, 0.00069, 0.0054, 0.035, 0.069], "cations'_mean_Bader_charge_e": [1.13, 1.66, 1.7, 1.7, 1.7, 1.69, 1.25, 0.67]}, "r²SCAN+rVV10_interfaces": {"bottom": {"outermost_cations_to_the_electrode's_first_plane_A": 2.44, "that_plane's_buckling_A": 0.07, "outermost_non-metals'_heights_beyond_those_cations_A": {"N": [1.08, 1.09, 1.17]}, "contacts_from_the_film_to_the_electrode": [{"pair": "N–Ti", "per_nm2": 31.7, "shortest_and_mean_A": [2.04, 2.12]}, {"pair": "Ga–Ti", "per_nm2": 14.1, "shortest_and_mean_A": [2.51, 2.78]}, {"pair": "Sc–Ti", "per_nm2": 10.6, "shortest_and_mean_A": [2.96, 2.98]}], "this_face_has_reacted": "The electrode took 3 of the film's N in each cell, against 3 of its cations in a plane.", "Bader_charge_of_the_electrode's_nearer_half_e_per_nm2": 10.22, "outermost_non-metals'_mean_Bader_charges_e": {"N": -1.68}, "search": "PET-MAD relaxed 192 structures, and DFT tried 2. In J/m² over the chosen one they had 0.00, 0.02 in r²SCAN+rVV10, roughly, and 0.00, 0.11 on PET-MAD."}, "top": {"outermost_cations_to_the_electrode's_first_plane_A": 2.51, "that_plane's_buckling_A": 0.03, "outermost_non-metals'_heights_beyond_those_cations_A": {"N": [1.24, 1.25, 1.26]}, "contacts_from_the_film_to_the_electrode": [{"pair": "N–Ti", "per_nm2": 31.7, "shortest_and_mean_A": [2.05, 2.07]}, {"pair": "Ga–Ti", "per_nm2": 14.1, "shortest_and_mean_A": [2.58, 2.86]}, {"pair": "Sc–Ti", "per_nm2": 10.6, "shortest_and_mean_A": [2.98, 2.99]}], "the_film_is_reconstructed_here": "Its last bilayer has flipped over, with N outside its cations.", "this_face_has_reacted": "The electrode took 3 of the film's N in each cell, against 3 of its cations in a plane.", "Bader_charge_of_the_electrode's_nearer_half_e_per_nm2": 10.76, "outermost_non-metals'_mean_Bader_charges_e": {"N": -1.65}, "search": "PET-MAD relaxed 192 structures, and DFT tried 2. In J/m² over the chosen one they had 0.00, 0.03 in r²SCAN+rVV10, roughly, and 0.00, 0.04 on PET-MAD."}}, "r²SCAN+rVV10_structure": {"formula": "N24Sc8Ga16Ti16B24", "cell_A": [[5.725, 0.0, 0.0], [-2.862, 4.958, 0.0], [-1.798, -1.112, 32.8]], "atoms_x_y_z_A": "Ti -0.04 1.79 -5.71; Ti -1.47 4.26 -5.71; Ti 2.82 1.79 -5.71; Ti 1.39 4.26 -5.71; B 4.25 0.96 -4.09; B 2.82 3.44 -4.09; B 1.39 0.96 -4.09; B -0.04 3.44 -4.06; B -1.47 2.62 -4.05; B 2.82 0.13 -4.05; B 1.38 2.61 -4.05; B -0.05 0.14 -4.04; Ti 2.82 1.79 -2.48; Ti -1.49 4.27 -2.43; Ti 1.42 4.28 -2.42; Ti -0.05 1.77 -2.41; N 1.39 1.02 -1.17; N 4.24 0.96 -1.09; N 2.80 3.39 -1.08; Ga -0.17 3.57 -0.10; Ga 2.81 1.71 0.02; Sc 0.02 0.12 0.07; N 0.16 3.09 1.80; N 2.99 1.72 1.91; N 2.85 4.91 2.25; Sc -0.81 4.87 2.54; Ga -0.90 1.66 2.60; Ga 1.95 3.21 2.60; N -1.01 1.75 4.52; N 1.85 3.13 4.52; N -0.80 4.91 4.66; Sc 2.84 4.92 5.03; Ga 2.90 1.65 5.19; Ga 0.04 3.23 5.21; N 2.96 1.72 7.12; N 0.10 3.15 7.14; N 2.78 4.91 7.15; Sc -0.90 4.91 7.66; Ga -0.93 1.62 7.77; Ga 1.94 3.25 7.77; N 4.74 1.69 9.72; N 1.88 3.18 9.72; N -0.86 4.92 9.75; Ga 0.01 3.25 10.33; Ga 2.88 1.62 10.33; Sc 2.87 4.91 10.36; N 0.06 3.21 12.27; N 2.92 1.66 12.28; N 2.86 4.92 12.49; Ga 1.91 3.21 12.90; Ga -0.95 1.66 12.91; Sc -0.85 4.91 13.09; N 1.79 3.15 14.82; N 4.67 1.72 14.83; N -0.88 4.93 15.30; Sc 2.72 4.91 15.49; Ga 2.89 1.75 15.63; Ga 0.03 3.10 15.71; Ga 2.51 3.14 17.94; Sc -0.39 4.80 17.98; Ga -0.40 1.48 18.05; N -1.85 3.97 19.23; N 2.41 1.52 19.24; N 1.02 3.98 19.25; Ti -0.41 3.17 20.48; Ti 3.87 0.66 20.49; Ti 1.04 0.66 20.50; Ti 2.45 3.15 20.52; B 3.88 2.32 22.12; B -0.41 4.80 22.12; B 2.45 4.81 22.13; B 1.02 2.32 22.13; B -0.41 1.50 22.14; B -1.84 3.98 22.17; B 1.02 3.98 22.17; B 2.45 1.50 22.18; Ti 3.89 0.68 23.79; Ti 1.02 0.67 23.79; Ti -0.41 3.15 23.79; Ti 2.45 3.15 23.80; B 3.88 2.33 25.44; B 2.45 4.81 25.44; B 1.02 2.33 25.44; B -0.41 4.81 25.44; B -0.41 1.50 25.45; B -1.84 3.98 25.45; B 2.45 1.50 25.45; B 1.02 3.98 25.45"}}, "notes_on_the_results": {"doubts": ["In this stack, the bottom face reacted in the search and isn't abrupt, as the electrode took 3 of the film's N in each cell, against 3 of its cations in a plane.", "In this stack, the top face reacted in the search and isn't abrupt, as the electrode took 3 of the film's N in each cell, against 3 of its cations in a plane.", "In this stack, the potential in the film's middle strays 0.07 eV (rms) from a straight line, so its field and barriers are rough."]}, "run_times": ["r²SCAN+rVV10 relaxation of the film's bulk crystal in VASP (12 atoms): 2,626 s on 32 vCPUs (AMD EPYC).", "r²SCAN+rVV10, PBEsol, LDA, RPBE, TASK band edges of the film's bulk crystal in VASP (12 atoms): 239 s on 32 vCPUs (AMD EPYC).", "HSE06 band edges of the film's bulk crystal in VASP (12 atoms): 3,749 s on 32 vCPUs (AMD EPYC).", "r²SCAN+rVV10 Berry phases and PBEsol optical permittivity of the film's bulk crystal in VASP (12 atoms): 886 s on 32 vCPUs (AMD EPYC).", "r²SCAN+rVV10 relaxation of an electrode's bulk crystal in VASP (3 atoms): 195 s on 16 vCPUs (AMD EPYC).", "search for an interface's structure with the learned potential PET-MAD, 2 runs (64 atoms): 323 to 356 s each on 32 vCPUs (AMD EPYC).", "first relaxation of a capacitor with the learned potential PET-MAD, 4 runs (76 to 88 atoms): 11 to 19 s each on 8 vCPUs (AMD EPYC).", "r²SCAN+rVV10 relaxation of a capacitor in VASP, with steps from PET-MAD, 4 runs (76 to 88 atoms): 1,114 to 2,240 s each on 32 vCPUs (AMD EPYC).", "r²SCAN+rVV10 single point of a capacitor in VASP, with Bader charges by critic2 (88 atoms): 925 s on 32 vCPUs (AMD EPYC).", "PBEsol, LDA, RPBE single points of a capacitor in VASP (88 atoms): 783 s on 32 vCPUs (AMD EPYC).", "PBEsol single point of a capacitor in VASP (88 atoms): 443 s on 32 vCPUs (AMD EPYC).", "r²SCAN+rVV10 single point of a capacitor with spin in VASP (88 atoms): 2,276 s on 32 vCPUs (AMD EPYC).", "r²SCAN+rVV10 band edges and Berry phase of a crystal that repeats the film's middle in VASP (12 atoms): 103 s on 32 vCPUs (AMD EPYC)."]}